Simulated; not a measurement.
{"formula": "Mn3Ir", "space_group": "Pm-3m", "property": "dilute substitutional solute", "of": {"solute": "Si"}, "method": {"name": "r²SCAN supercell, relaxed in a fixed cell and corrected for its strain", "program": "dft", "known_error": "In pure non-magnetic metals, plain r²SCAN missed 22 measured heats of solution by 0.13 eV on average and up to 0.5, 32 changes of volume by 0.6 Å³ and up to 3.8, with transition metals' the worst, and 18 bindings with a vacancy by 0.07 eV and up to 0.2, and all three heats at saturation were 0.3 to 0.7 eV too high; no compound was checked; no magnet was checked in this functional."}, "notes": ["One atom of Si took the place of one of Mn or Ir in a ferrimagnetic supercell of 64 atoms that repeats every 10.7 Å, and the atoms were relaxed in the fixed cell. Each of three unlike sites was calculated.", "No site between the atoms was calculated. Each relaxation kept its starting symmetry, so a lower form with less would have been missed. Zero-point motion and the entropy of vibrations are left out.", "The values leave out spin–orbit coupling.", "The remaining notes are on the crystal's structure and ground state.", "r²SCAN can give a metal moments that are too large, or that the real one lacks, and can choose the wrong order.", "r²SCAN's large moments on Mn made several metals' volumes over 5% too large in our tests."], "caution": "The crystal's structure or ground state is in some doubt; see the notes after the results.", "structure": {"cell": {"a": 3.817}, "sites": [["Mn", "3c", 0, 0.5, 0.5], ["Ir", "1a", 0, 0, 0]], "relaxed_in": "r²SCAN", "starting_structure": "a calculated one from the Alexandria database"}, "values": {"replaces": "Mn", "heat_of_solution_from_its_element_eV": -0.54, "chemical_potential_of_the_replaced_atom_for_that_heat_from_its_element_eV": -0.23, "heat_of_solution_at_saturation_eV": 0.51, "change_of_volume_Å3_per_solute_atom": -2.8}, "ground_state": {"method": "r²SCAN", "program": "dft", "energy_above_hull_meV_per_atom": 0, "magnetic_order": "ferrimagnetic"}, "notes_on_the_results": {"notes": ["Its heat of solution on Mn is −0.54 eV, counted from Si (space group Fd-3m), so dissolving it gives off heat. That is for the growth of the host that favours the solute most, with a chemical potential, counted from the element at 0 K, of −0.23 eV for Mn, in equilibrium with solid Mn₂Ir from Alexandria. It would be −0.41 eV on Ir and −0.31 eV on Mn, in the growth that favours each. At saturation the heat on Mn is 0.51 eV, with chemical potentials, counted from the elements at 0 K, of −0.96 eV for Si and −0.13 eV for Mn, in equilibrium with solid Mn₃IrSi from the Materials Project and solid MnIrSi from the Materials Project. The higher that is, the less dissolves.", "Relaxing moves the nearest atoms: 8 Mn by 0.01 Å outwards on average; 4 Ir by 0.07 Å inwards on average. By the cell's stress and the host's bulk modulus, each atom of Si would shrink the crystal by 2.8 Å³, or 20% of a mean atom's volume. The Si has next to no moment. It changes the crystal's net moment by −4.32 μB.", "The remaining notes are on the crystal's structure and ground state.", "A non-collinear magnetic order, of which none was calculated, is likely to be lower.", "In its magnetic order, a distortion strains the crystal by up to 2.2%, which is averaged out in the structure that is given."]}, "run_times": {"this_property": ["Choice of a supercell: 3 s on 16 vCPUs (AMD EPYC).", "r²SCAN single point, 3 runs (4 atoms, 3,072 k-points, spin-polarised): 15 to 20 s each on 4 vCPUs (AMD EPYC), summing to 51 s.", "r²SCAN single point, 3 runs (64 atoms, 192 k-points, spin-polarised): 2.3 to 3.9 min each on 16 vCPUs (AMD EPYC), summing to 8.6 min.", "r²SCAN relaxation in a fixed cell, 6 runs (64 atoms, 16 k-points, spin-polarised, 4 steps): 47 to 72 s each on 16 vCPUs (AMD EPYC), summing to 5.6 min.", "Together these used 3.8 vCPU-hours.", "Its runs, timed or not, include those on the perfect crystal, but not any shared ones behind its elements' energies and its competing phases."]}}